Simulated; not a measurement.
{"formula": "Na2PbNpBr8", "space_group": "P2/m", "property": "electric field gradients and quadrupole couplings", "method": {"name": "r²SCAN+U (U = 1 eV on Np)", "program": "dft", "known_error": "In our tests on 74 crystals, none a known magnet or with a U, 83 quadrupole couplings lay typically 10% from the measured ones, but small ones can be far off, and in four salts with nearly degenerate d orbitals Fe's Mössbauer splittings were mostly 1.6 to 3 times too large."}, "notes": ["The gradients are for atoms at rest. Vzz is the tensor's principal value of largest size. A coupling is the size of eQVzz/h, for the isotope's tabulated quadrupole moment Q (Stone, IAEA, INDC(NDS)-0833, 2021). A site's number counts its element's sites in the structure's order.", "Spin–orbit coupling is left out, which can move the gradients at and beside Pb and Np. In our tests it moved some heavy elements' by next to nothing, and Bi's in Bi₂Se₃ by over half.", "We haven't compared a gradient at Pb with measurement, so the known error doesn't cover it.", "The gradients are those of the magnetic state, whose order, uneven filling of the orbitals or slight distortion can give a site a gradient or an asymmetry that the structure's symmetry forbids. Where it makes a site's atoms differ, the largest is given. An NQR line leaves out the hyperfine field of that order, which would split it.", "The remaining notes are on the crystal's structure and ground state.", "The ground state's moments on neptunium are the spins alone, without the orbital moments that spin–orbit coupling brings. The real moments on neptunium, and their order, may be quite different, or they may vanish.", "r²SCAN+U can choose the wrong magnetic order, or give one to a crystal that really has none."], "caution": "The crystal's structure or ground state is in some doubt; see the notes after the results.", "values": {"sites": {"Na": {"Vzz_1e21_V_per_m2": 0.68, "asymmetry": 0.09, "isotope": "23Na", "quadrupole_coupling_size_MHz": 1.71, "highest_NQR_line_MHz": 0.854}, "Pb": {"Vzz_1e21_V_per_m2": -33.2, "asymmetry": 0.24}, "Np": {"Vzz_1e21_V_per_m2": null}, "Br1": {"Vzz_1e21_V_per_m2": 12.3, "asymmetry": 0.56, "Vzz_axis": "towards a neighbouring Pb", "isotope": "79Br", "quadrupole_coupling_size_MHz": 91.8, "highest_NQR_line_MHz": 48.2}, "Br2": {"Vzz_1e21_V_per_m2": 14.4, "asymmetry": 0.32, "Vzz_axis": "towards a neighbouring Np", "isotope": "79Br", "quadrupole_coupling_size_MHz": 107, "highest_NQR_line_MHz": 54.6}, "Br3": {"Vzz_1e21_V_per_m2": -14.8, "asymmetry": 0.32, "Vzz_axis": "at 88° to its shortest bond (to Np)", "isotope": "79Br", "quadrupole_coupling_size_MHz": 111, "highest_NQR_line_MHz": 56.3}}}, "structure": {"cell": {"a": 6.679, "b": 8.868, "c": 7.024, "beta": 92.56}, "sites": [["Na", "2i", 0, 0.2411, 0], ["Pb", "1g", 0.5, 0, 0.5], ["Np", "1h", 0.5, 0.5, 0.5], ["Br", "2m", 0.2333, 0, 0.1593], ["Br", "2n", 0.2465, 0.5, 0.177], ["Br", "4o", 0.2688, 0.2737, 0.6557]], "relaxed_in": "r²SCAN+U (U = 1 eV on Np)", "starting_structure": "a calculated one from the Alexandria database"}, "ground_state": {"method": "r²SCAN+U", "program": "dft", "energy_above_hull_meV_per_atom": 29, "magnetic_order": "ferromagnetic", "kind_of_order_is_decided_in_this_method": false}, "notes_on_the_results": {"notes": ["In 10²¹ V/m², Vzz comes out as +6.1 (asymmetry 0.26) at Np. That isn't given as a value, since the f shell may be partly filled, and this calculation can't be relied on for which of its orbitals are filled.", "By Löwdin's projections, Br1's p orbital along the axis of Vzz holds 1.76 electrons, and the two across it 1.93 each on average; Br2's p orbital along the axis of Vzz holds 1.70 electrons, and the two across it 1.86 each on average; Br3's p orbital along the axis of Vzz holds 1.87 electrons, and the two across it 1.73 each on average. These counts move charge from anions to cations, so they compare only between sites with like neighbours, and to about 0.03 electron. In our tests an imbalance of under 0.2 electron followed the gradient poorly.", "The remaining notes are on the crystal's structure and ground state.", "The magnetic order is undecided, since the lowest states are too close to rank with confidence.", "The electrons with a U may settle in several states, and this is the lowest that a search found in this cell."]}, "run_times": {"this_property": ["r²SCAN+U single point with electric field gradients (12 atoms, 108 k-points, spin-polarised): 33 s on 16 vCPUs (Intel Xeon).", "r²SCAN+U single point (12 atoms, 108 k-points, spin-polarised): 45 s on 16 vCPUs (Intel Xeon).", "Together these used 21 vCPU-minutes."]}}